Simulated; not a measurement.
{"material": "monolayer HfS₂ on ZrN(100)", "family": "contacts to monolayer semiconductors", "design": {"channel": "HfS2", "contact": "ZrN", "face": null}, "system": "monolayer HfS₂ on ZrN(100)", "channel": "HfS₂", "contact": "ZrN", "contact_structure": "rock salt", "contact_face": "(100)", "method": "One unstrained sheet on a slab of the contact, relaxed in r²SCAN+rVV10 by our DFT code, with 0.1 eV of Gaussian smearing, from a structure that the learned potential PET-MAD had chosen and relaxed. The free sheet's HSE06 band edges, with spin–orbit shifts from r²SCAN in VASP, are placed by the electrostatic potential at the sheet's innermost atoms. The values are the cells' weighted mean.", "check_against_measurements": {"summary": "Against published spectra of 18 monolayers on clean conductors (such as those of Bruix et al.), hole barriers were 0.20 eV off (root mean square, and 0.64 at worst), and the change from one channel to another 0.13 eV off, while three monolayer transistors' electron barriers (Xing et al. and Liu et al.) were 0.16 to 0.63 eV under the calculated ones. The change from one contact to another is much less sure: in those spectra it was 0.23 eV off, no better than predicting no change (0.20), and in devices, mostly of thicker flakes that were calculated as one sheet, it was 0.34 eV off against 0.42, a gain that rests on one laboratory's series, with only 5 of 14 large calculated changes measured at half their size or more. One more measured contact gave no result, as its relaxation didn't settle. A later comparison, with one spectrum each of MoSSe, WSSe, PtTe₂, phosphorene, arsenene and PbI₂ (such as that of Sakano et al.), was worse: their hole barriers were 0.38 eV off (0.73 for phosphorene), and a change of channel 0.41 eV, against 0.73 for predicting none. Beyond those, only the dichalcogenides of Mo and W, PtSe₂, InSe and GaSe were compared. The other properties, the metallic compounds and most of the other contacts weren't.", "properties": {"electron barrier": {"bar": "missed, with an error of 0.23 eV in a change of contact in spectra, against 0.20 for predicting no change, though it met the bar in devices and, over all the spectra, for a change of channel", "least_change_taken_as_resolved": "0.45 eV"}, "hole barrier": {"bar": "missed, with an error of 0.23 eV in a change of contact in spectra, against 0.20 for predicting no change, though it met the bar in devices and, over all the spectra, for a change of channel", "least_change_taken_as_resolved": "0.45 eV"}}, "failed": {"a barrier's change between two contacts, against spectra": "an error in a change of 0.23 eV, against a bar of 0.40 and 0.20 for predicting no change, though it beat that against devices"}}, "limits": "This is an ideal, clean and static contact to an undoped sheet, unlike a metal that is evaporated straight onto one. The free sheet's edges are moved rigidly, which leaves out the contact's screening of the gap and the mixing of their states. Barriers read from transistors can be far lower. Only pure Fe, Co and Ni have spin, and no charge density wave is looked for, though a contact's free top layer can relax into one. The sheet can shift one thin slab's work function by up to about 0.3 eV.", "caution": "Some of these results are doubtful; see the notes after them.", "definitions": "The electron barrier is the sheet's conduction edge less the Fermi level, and the hole barrier the Fermi level less its valence edge. The spacing is between the two facing planes of atoms. The work of separation parts the two without letting either relax.", "free_sheet": {"structure": "1T", "lattice_A": [3.633, 3.633], "ionisation_energy_eV": 6.946, "electron_affinity_eV": 4.893}, "values": {"electron_barrier_eV": 0.216, "hole_barrier_eV": 1.837, "work_function_of_slab_underside_eV": 2.151, "vacuum_level_change_on_adding_sheet_eV": 2.831, "rigid_work_of_separation_J_per_m2": 1.774, "spacing_between_outer_planes_A": 2.683}, "cells": [{"contact_thickness": "4 planes", "contact_strains": [-0.0177, -0.0278], "area_A2": 80.02, "weight": 0.5, "values": {"electron_barrier_eV": 0.22, "hole_barrier_eV": 1.833, "work_function_of_slab_underside_eV": 2.112, "vacuum_level_change_on_adding_sheet_eV": 2.878, "rigid_work_of_separation_J_per_m2": 1.823, "spacing_between_outer_planes_A": 2.673}, "largest_force_eV_per_A": 0.014, "structure_from_learned_potential": {"cell_A": [[0.0, 6.293, 0.0], [-12.716, -3.146, 0.0], [0.0, 0.0, 26.686]], "symbols": ["Hf", "S", "S", "Hf", "S", "S", "Hf", "S", "S", "Hf", "S", "S", "Hf", "S", "S", "Hf", "S", "S", "Hf", "S", "S", "Zr", "Zr", "Zr", "Zr", "Zr", "Zr", "Zr", "Zr", "N", "N", "N", "N", "N", "N", "N", "N", "Zr", "Zr", "Zr", "Zr", "Zr", "Zr", "Zr", "Zr", "N", "N", "N", "N", "N", "N", "N", "N", "Zr", "Zr", "Zr", "Zr", "Zr", "Zr", "Zr", "Zr", "N", "N", "N", "N", "N", "N", "N", "N", "Zr", "Zr", "Zr", "Zr", "Zr", "Zr", "Zr", "Zr", "N", "N", "N", "N", "N", "N", "N", "N"], "positions_A": [[-14.328, 2.098, 18.301], [-14.328, 4.222, 19.672], [-12.53, 3.134, 16.778], [-10.687, 2.098, 18.282], [-10.701, 4.212, 19.672], [-8.921, 3.15, 16.759], [-12.507, 5.252, 18.245], [-12.504, 7.331, 19.686], [-10.658, 6.312, 16.747], [-7.061, 2.102, 18.257], [-7.074, 4.196, 19.679], [-5.284, 3.165, 16.745], [-8.877, 5.249, 18.256], [-8.866, 7.342, 19.68], [-7.019, 6.299, 16.756], [-3.431, 2.106, 18.246], [-3.438, 4.185, 19.686], [-1.614, 3.171, 16.755], [-5.252, 5.246, 18.279], [-5.238, 7.358, 19.673], [-3.408, 6.282, 16.778], [0.011, -0.0, 14.041], [-3.19, -0.001, 14.042], [-6.385, -0.001, 14.044], [-9.568, -0.002, 14.038], [-0.013, 3.146, 14.023], [-3.162, 3.146, 14.024], [-6.325, 3.145, 14.04], [-9.51, 3.146, 14.044], [-11.126, -1.583, 14.018], [-1.588, 1.562, 14.014], [-4.766, 1.564, 14.017], [-7.946, 1.572, 14.016], [-11.126, 1.581, 14.009], [-1.588, 4.731, 14.004], [-4.765, 4.727, 14.01], [-7.945, -1.575, 14.018], [-11.127, 1.573, 11.693], [-1.59, 4.72, 11.693], [-4.769, 4.72, 11.693], [-7.948, -1.573, 11.693], [-11.127, -1.573, 11.693], [-1.59, 1.573, 11.693], [-4.769, 1.573, 11.693], [-7.948, 1.573, 11.693], [-9.537, 3.146, 11.809], [-12.716, 3.146, 11.809], [-3.179, 0.0, 11.809], [-6.358, 0.0, 11.809], [-9.537, 0.0, 11.809], [-12.716, 0.0, 11.809], [-3.179, 3.146, 11.809], [-6.358, 3.146, 11.809], [-9.537, 0.0, 9.451], [-12.716, 0.0, 9.451], [-3.179, 3.146, 9.451], [-6.358, 3.146, 9.451], [-9.537, 3.146, 9.451], [-12.716, 3.146, 9.451], [-3.179, 0.0, 9.451], [-6.358, 0.0, 9.451], [-7.948, 1.573, 9.367], [-11.127, 1.573, 9.367], [-1.59, 4.72, 9.367], [-4.769, 4.72, 9.367], [-7.948, -1.573, 9.367], [-11.127, -1.573, 9.367], [-1.59, 1.573, 9.367], [-4.769, 1.573, 9.367], [-7.948, -1.573, 7.218], [-11.127, -1.573, 7.218], [-1.59, 1.573, 7.218], [-4.769, 1.573, 7.218], [-7.948, 1.573, 7.218], [-11.127, 1.573, 7.218], [-1.59, 4.72, 7.218], [-4.769, 4.72, 7.218], [-6.358, 0.0, 7.0], [-9.537, 0.0, 7.0], [0.0, 3.146, 7.0], [-3.179, 3.146, 7.0], [-6.358, 3.146, 7.0], [-9.537, 3.146, 7.0], [0.0, 6.293, 7.0], [-3.179, 0.0, 7.0]]}, "structure_after_dft": {"cell_A": [[0.0, 6.293, 0.0], [-12.716, -3.146, 0.0], [0.0, 0.0, 26.686]], "symbols": ["Hf", "S", "S", "Hf", "S", "S", "Hf", "S", "S", "Hf", "S", "S", "Hf", "S", "S", "Hf", "S", "S", "Hf", "S", "S", "Zr", "Zr", "Zr", "Zr", "Zr", "Zr", "Zr", "Zr", "N", "N", "N", "N", "N", "N", "N", "N", "Zr", "Zr", "Zr", "Zr", "Zr", "Zr", "Zr", "Zr", "N", "N", "N", "N", "N", "N", "N", "N", "Zr", "Zr", "Zr", "Zr", "Zr", "Zr", "Zr", "Zr", "N", "N", "N", "N", "N", "N", "N", "N", "Zr", "Zr", "Zr", "Zr", "Zr", "Zr", "Zr", "Zr", "N", "N", "N", "N", "N", "N", "N", "N"], "positions_A": [[-14.326, 2.08, 18.232], [-14.325, 4.211, 19.597], [-12.512, 3.105, 16.711], [-10.681, 2.082, 18.235], [-10.713, 4.207, 19.613], [-8.897, 3.135, 16.708], [-12.514, 5.236, 18.156], [-12.508, 7.318, 19.617], [-10.663, 6.311, 16.67], [-7.044, 2.087, 18.211], [-7.075, 4.192, 19.631], [-5.271, 3.163, 16.674], [-8.889, 5.235, 18.207], [-8.864, 7.337, 19.631], [-7.035, 6.284, 16.706], [-3.417, 2.089, 18.159], [-3.429, 4.172, 19.618], [-1.609, 3.174, 16.64], [-5.254, 5.23, 18.235], [-5.222, 7.354, 19.615], [-3.421, 6.253, 16.711], [0.006, 0.006, 14.05], [-3.186, 0.005, 14.051], [-6.376, 0.004, 14.061], [-9.559, 0.002, 14.071], [-0.012, 3.146, 14.08], [-3.166, 3.146, 14.079], [-6.336, 3.149, 14.069], [-9.52, 3.151, 14.059], [-11.129, -1.582, 13.968], [-1.589, 1.559, 13.962], [-4.766, 1.565, 13.968], [-7.947, 1.574, 13.972], [-11.129, 1.585, 13.964], [-1.589, 4.739, 13.958], [-4.767, 4.731, 13.965], [-7.949, -1.573, 13.973], [-11.127, 1.573, 11.693], [-1.59, 4.72, 11.693], [-4.769, 4.72, 11.693], [-7.948, -1.573, 11.693], [-11.127, -1.573, 11.693], [-1.59, 1.573, 11.693], [-4.769, 1.573, 11.693], [-7.948, 1.573, 11.693], [-9.537, 3.146, 11.817], [-12.716, 3.146, 11.817], [-3.179, 0.0, 11.817], [-6.358, 0.0, 11.817], [-9.537, 0.0, 11.817], [-12.716, 0.0, 11.817], [-3.179, 3.146, 11.817], [-6.358, 3.146, 11.817], [-9.537, 0.0, 9.459], [-12.716, 0.0, 9.459], [-3.179, 3.146, 9.459], [-6.358, 3.146, 9.459], [-9.537, 3.146, 9.459], [-12.716, 3.146, 9.459], [-3.179, 0.0, 9.459], [-6.358, 0.0, 9.459], [-7.948, 1.573, 9.378], [-11.127, 1.573, 9.378], [-1.59, 4.72, 9.378], [-4.769, 4.72, 9.378], [-7.948, -1.573, 9.378], [-11.127, -1.573, 9.378], [-1.59, 1.573, 9.378], [-4.769, 1.573, 9.378], [-7.948, -1.573, 7.226], [-11.127, -1.573, 7.226], [-1.59, 1.573, 7.226], [-4.769, 1.573, 7.226], [-7.948, 1.573, 7.226], [-11.127, 1.573, 7.226], [-1.59, 4.72, 7.226], [-4.769, 4.72, 7.226], [-6.358, 0.0, 7.053], [-9.537, 0.0, 7.053], [0.0, 3.146, 7.053], [-3.179, 3.146, 7.053], [-6.358, 3.146, 7.053], [-9.537, 3.146, 7.053], [0.0, 6.293, 7.053], [-3.179, 0.0, 7.053]]}}, {"contact_thickness": "5 planes", "contact_strains": [-0.0177, -0.0278], "area_A2": 80.02, "weight": 0.5, "values": {"electron_barrier_eV": 0.211, "hole_barrier_eV": 1.842, "work_function_of_slab_underside_eV": 2.189, "vacuum_level_change_on_adding_sheet_eV": 2.783, "rigid_work_of_separation_J_per_m2": 1.724, "spacing_between_outer_planes_A": 2.694}, "largest_force_eV_per_A": 0.011, "structure_from_learned_potential": {"cell_A": [[0.0, 6.293, 0.0], [-12.716, -3.146, 0.0], [0.0, 0.0, 29.015]], "symbols": ["Hf", "S", "S", "Hf", "S", "S", "Hf", "S", "S", "Hf", "S", "S", "Hf", "S", "S", "Hf", "S", "S", "Hf", "S", "S", "Zr", "Zr", "Zr", "Zr", "Zr", "Zr", "Zr", "Zr", "N", "N", "N", "N", "N", "N", "N", "N", "Zr", "Zr", "Zr", "Zr", "Zr", "Zr", "Zr", "Zr", "N", "N", "N", "N", "N", "N", "N", "N", "Zr", "Zr", "Zr", "Zr", "Zr", "Zr", "Zr", "Zr", "N", "N", "N", "N", "N", "N", "N", "N", "Zr", "Zr", "Zr", "Zr", "Zr", "Zr", "Zr", "Zr", "N", "N", "N", "N", "N", "N", "N", "N", "Zr", "Zr", "Zr", "Zr", "Zr", "Zr", "Zr", "Zr", "N", "N", "N", "N", "N", "N", "N", "N"], "positions_A": [[-14.329, 2.098, 20.63], [-14.328, 4.222, 22.001], [-12.531, 3.133, 19.108], [-10.689, 2.098, 20.61], [-10.701, 4.212, 22.001], [-8.924, 3.149, 19.088], [-12.507, 5.252, 20.574], [-12.504, 7.33, 22.015], [-10.657, 6.312, 19.078], [-7.063, 2.102, 20.583], [-7.074, 4.196, 22.006], [-5.286, 3.164, 19.076], [-8.876, 5.249, 20.583], [-8.866, 7.341, 22.008], [-7.016, 6.298, 19.085], [-3.432, 2.106, 20.574], [-3.438, 4.185, 22.014], [-1.614, 3.17, 19.089], [-5.251, 5.246, 20.607], [-5.239, 7.358, 22.0], [-3.406, 6.281, 19.107], [0.011, 0.0, 16.365], [-3.192, -0.0, 16.366], [-6.387, -0.001, 16.365], [-9.569, -0.002, 16.356], [-0.014, 3.146, 16.338], [-3.163, 3.146, 16.339], [-6.325, 3.145, 16.359], [-9.509, 3.146, 16.366], [-11.126, -1.583, 16.355], [-1.588, 1.562, 16.35], [-4.766, 1.564, 16.353], [-7.947, 1.573, 16.353], [-11.127, 1.582, 16.346], [-1.588, 4.732, 16.342], [-4.766, 4.728, 16.347], [-7.946, -1.575, 16.355], [-11.127, 1.573, 14.042], [-1.59, 4.72, 14.042], [-4.769, 4.72, 14.042], [-7.948, -1.573, 14.042], [-11.127, -1.573, 14.042], [-1.59, 1.573, 14.042], [-4.769, 1.573, 14.042], [-7.948, 1.573, 14.042], [-9.537, 3.146, 14.095], [-12.716, 3.146, 14.095], [-3.179, 0.0, 14.095], [-6.358, 0.0, 14.095], [-9.537, 0.0, 14.095], [-12.716, 0.0, 14.095], [-3.179, 3.146, 14.095], [-6.358, 3.146, 14.095], [-9.537, 0.0, 11.732], [-12.716, 0.0, 11.732], [-3.179, 3.146, 11.732], [-6.358, 3.146, 11.732], [-9.537, 3.146, 11.732], [-12.716, 3.146, 11.732], [-3.179, 0.0, 11.732], [-6.358, 0.0, 11.732], [-7.948, 1.573, 11.737], [-11.127, 1.573, 11.737], [-1.59, 4.72, 11.737], [-4.769, 4.72, 11.737], [-7.948, -1.573, 11.737], [-11.127, -1.573, 11.737], [-1.59, 1.573, 11.737], [-4.769, 1.573, 11.737], [-7.948, -1.573, 9.44], [-11.127, -1.573, 9.44], [-1.59, 1.573, 9.44], [-4.769, 1.573, 9.44], [-7.948, 1.573, 9.44], [-11.127, 1.573, 9.44], [-1.59, 4.72, 9.44], [-4.769, 4.72, 9.44], [-6.358, 0.0, 9.399], [-9.537, 0.0, 9.399], [0.0, 3.146, 9.399], [-3.179, 3.146, 9.399], [-6.358, 3.146, 9.399], [-9.537, 3.146, 9.399], [0.0, 6.293, 9.399], [-3.179, 0.0, 9.399], [-6.358, 3.146, 7.223], [-9.537, 3.146, 7.223], [0.0, 0.0, 7.223], [-3.179, 0.0, 7.223], [-6.358, 0.0, 7.223], [-9.537, 0.0, 7.223], [0.0, 3.146, 7.223], [-3.179, 3.146, 7.223], [-4.769, 4.72, 7.0], [-7.948, -1.573, 7.0], [-11.127, -1.573, 7.0], [-1.59, 1.573, 7.0], [-4.769, 1.573, 7.0], [-7.948, 1.573, 7.0], [-11.127, 1.573, 7.0], [-1.59, 4.72, 7.0]]}, "structure_after_dft": {"cell_A": [[0.0, 6.293, 0.0], [-12.716, -3.146, 0.0], [0.0, 0.0, 29.015]], "symbols": ["Hf", "S", "S", "Hf", "S", "S", "Hf", "S", "S", "Hf", "S", "S", "Hf", "S", "S", "Hf", "S", "S", "Hf", "S", "S", "Zr", "Zr", "Zr", "Zr", "Zr", "Zr", "Zr", "Zr", "N", "N", "N", "N", "N", "N", "N", "N", "Zr", "Zr", "Zr", "Zr", "Zr", "Zr", "Zr", "Zr", "N", "N", "N", "N", "N", "N", "N", "N", "Zr", "Zr", "Zr", "Zr", "Zr", "Zr", "Zr", "Zr", "N", "N", "N", "N", "N", "N", "N", "N", "Zr", "Zr", "Zr", "Zr", "Zr", "Zr", "Zr", "Zr", "N", "N", "N", "N", "N", "N", "N", "N", "Zr", "Zr", "Zr", "Zr", "Zr", "Zr", "Zr", "Zr", "N", "N", "N", "N", "N", "N", "N", "N"], "positions_A": [[-14.326, 2.098, 20.56], [-14.327, 4.222, 21.932], [-12.516, 3.135, 19.038], [-10.684, 2.098, 20.563], [-10.711, 4.218, 21.946], [-8.906, 3.154, 19.038], [-12.512, 5.253, 20.497], [-12.511, 7.335, 21.951], [-10.651, 6.32, 19.013], [-7.05, 2.102, 20.547], [-7.072, 4.204, 21.963], [-5.283, 3.171, 19.016], [-8.884, 5.249, 20.542], [-8.869, 7.349, 21.964], [-7.027, 6.304, 19.037], [-3.421, 2.106, 20.501], [-3.43, 4.189, 21.951], [-1.61, 3.18, 18.992], [-5.251, 5.245, 20.562], [-5.227, 7.363, 21.948], [-3.417, 6.283, 19.038], [0.008, 0.002, 16.348], [-3.188, 0.001, 16.348], [-6.383, 0.001, 16.355], [-9.57, 0.0, 16.356], [-0.017, 3.145, 16.345], [-3.16, 3.146, 16.346], [-6.326, 3.147, 16.357], [-9.513, 3.148, 16.355], [-11.128, -1.583, 16.313], [-1.589, 1.558, 16.308], [-4.767, 1.565, 16.313], [-7.949, 1.574, 16.315], [-11.13, 1.584, 16.308], [-1.59, 4.737, 16.302], [-4.766, 4.73, 16.309], [-7.947, -1.574, 16.316], [-11.127, 1.573, 14.039], [-1.59, 4.72, 14.039], [-4.769, 4.72, 14.039], [-7.948, -1.573, 14.039], [-11.127, -1.573, 14.039], [-1.59, 1.573, 14.039], [-4.769, 1.573, 14.039], [-7.948, 1.573, 14.039], [-9.537, 3.146, 14.08], [-12.716, 3.146, 14.08], [-3.179, 0.0, 14.08], [-6.358, 0.0, 14.08], [-9.537, 0.0, 14.08], [-12.716, 0.0, 14.08], [-3.179, 3.146, 14.08], [-6.358, 3.146, 14.08], [-9.537, 0.0, 11.739], [-12.716, 0.0, 11.739], [-3.179, 3.146, 11.739], [-6.358, 3.146, 11.739], [-9.537, 3.146, 11.739], [-12.716, 3.146, 11.739], [-3.179, 0.0, 11.739], [-6.358, 0.0, 11.739], [-7.948, 1.573, 11.723], [-11.127, 1.573, 11.723], [-1.59, 4.72, 11.723], [-4.769, 4.72, 11.723], [-7.948, -1.573, 11.723], [-11.127, -1.573, 11.723], [-1.59, 1.573, 11.723], [-4.769, 1.573, 11.723], [-7.948, -1.573, 9.42], [-11.127, -1.573, 9.42], [-1.59, 1.573, 9.42], [-4.769, 1.573, 9.42], [-7.948, 1.573, 9.42], [-11.127, 1.573, 9.42], [-1.59, 4.72, 9.42], [-4.769, 4.72, 9.42], [-6.358, 0.0, 9.434], [-9.537, 0.0, 9.434], [0.0, 3.146, 9.434], [-3.179, 3.146, 9.434], [-6.358, 3.146, 9.434], [-9.537, 3.146, 9.434], [0.0, 6.293, 9.434], [-3.179, 0.0, 9.434], [-6.358, 3.146, 7.225], [-9.537, 3.146, 7.225], [0.0, 0.0, 7.225], [-3.179, 0.0, 7.225], [-6.358, 0.0, 7.225], [-9.537, 0.0, 7.225], [0.0, 3.146, 7.225], [-3.179, 3.146, 7.225], [-4.769, 4.72, 7.034], [-7.948, -1.573, 7.034], [-11.127, -1.573, 7.034], [-1.59, 1.573, 7.034], [-4.769, 1.573, 7.034], [-7.948, 1.573, 7.034], [-11.127, 1.573, 7.034], [-1.59, 4.72, 7.034]]}}], "notes_on_the_results": {"notes": ["in the slab's own method the sheet's conduction edge lies at +0.03 eV from the Fermi level, so with 0.1 eV of smearing electrons enter that band and hold the Fermi level there; the electron barrier uses HSE06's edge with its spin–orbit shift, which lies at +0.19 eV from that one", "the sheet is chemically bound, by over 1 J/m², so mixed states may lie in its gap, and the barriers only say where the free sheet's edges would lie"]}, "run_times": ["starting structure from the learned potential PET-MAD, 2 runs (85 to 101 atoms): 39 to 44 s each on 16 vCPUs (AMD EPYC).", "r²SCAN+rVV10 relaxation in our DFT code (85 atoms): 408 s on 16 vCPUs (Intel Xeon).", "r²SCAN+rVV10 single point in our DFT code, 2 runs (85 to 101 atoms): 129 to 169 s each on 60 vCPUs (AMD EPYC, Intel Xeon).", "r²SCAN+rVV10 single points on the whole and its two parts in our DFT code (85 atoms): 375 s on 16 vCPUs (Intel Xeon).", "r²SCAN+rVV10 relaxation in our DFT code (101 atoms): 386 s on 60 vCPUs (Intel Xeon).", "r²SCAN+rVV10 single points on the whole and its two parts in our DFT code (101 atoms): 225 s on 60 vCPUs (AMD EPYC)."]}